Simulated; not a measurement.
{"formula": "BaSnTeO6", "space_group": "P-31c", "property": "Bader charges", "method": {"name": "r²SCAN, with Bader's analysis of the density", "program": "our DFT code", "known_error": "In our tests on over 100 crystals, our DFT code's and VASP's mean charges of an element differed by 0.01 e in the median, and by about 0.3 e at most, in perchlorates, where our DFT code's match a calculation with all the electrons."}, "notes": ["A Bader charge is not an oxidation state: in a salt it's usually smaller, and in an alloy it also counts how the atoms share the space.", "Our own script averages the atoms' charges, and gives any maximum of the density on a bond between two like atoms of a non-metal or metalloid to those atoms.", "The values leave out spin–orbit coupling.", "The remaining notes are on the crystal's structure and ground state.", "The gap in r²SCAN is typically 20 to 30% too narrow, by our tests."], "values": {"mean_charges_e": {"Ba": 1.72, "Sn": 2.56, "Te": 3.4, "O": -1.28}, "mean_basin_volumes_Å3": {"Ba": 26.2, "Sn": 10.2, "Te": 8.7, "O": 16.3}}, "structure": {"cell": {"a": 5.353, "c": 11.553}, "sites": [["Ba", "2b", 0, 0, 0], ["Sn", "2c", "1/3", "2/3", 0.25], ["Te", "2d", "2/3", "1/3", 0.25], ["O", "12i", 0.0185, 0.3924, 0.6536]], "relaxed_in": "r²SCAN", "starting_structure": "a calculated one from the Alexandria database"}, "ground_state": {"method": "r²SCAN", "program": "our DFT code", "energy_above_hull_meV_per_atom": 0, "magnetic_order": "none"}, "run_times": {"this_property": ["Our DFT code, r²SCAN single point with Bader charges (18 atoms, 196 k-points): 25 s on 4 vCPUs (AMD EPYC)."]}}